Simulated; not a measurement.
{"formula": "La2PtAs2", "space_group": "P6_3/mmc", "property": "surface energy and work function", "of": {"face": "(1 0 -1 0)", "termination": "As (out of La2As), with 2 La (out of La2As) at 1.26 Å and Pt2As2 at 2.52 Å beneath it as cut"}, "method": {"name": "r²SCAN+rVV10 on a slab", "program": "dft", "known_error": "In our r²SCAN tests, work functions were 0.2 eV too low on average and up to 0.7 (37 faces of 16 crystals), and five elements' mean surface energies within 21% of measurement; compounds' are untested."}, "notes": ["The surface stress is rough: in our test on one face of a metal, it went from 0.8 to 1.9 N/m with the mesh and the thickness.", "The cut isn't flat, but goes round some atoms.", "The cut breaks 12.0 La–As (3.09 to 3.23 Å), 6.0 La–Pt (3.23 Å) and 6.0 Pt–As (2.52 Å) bonds per nm², for the two new faces together.", "The slab is bare and stoichiometric. A learned potential (PET-OMat) chose its cut and starting positions, from which r²SCAN+rVV10 relaxed it. A reconstruction may have been missed, and no other thickness was tried.", "The values leave out spin–orbit coupling."], "structure": {"cell": {"a": 4.363, "c": 15.25}, "sites": [["La", "4f", "1/3", "2/3", 0.6179], ["Pt", "2b", 0, 0, 0.25], ["As", "2a", 0, 0, 0], ["As", "2c", "1/3", "2/3", 0.25]], "relaxed_in": "r²SCAN+rVV10", "starting_structure": "a calculated one, made by putting other elements into a structure from the Materials Project or the Crystallography Open Database and relaxing it with the learned potential PET-OMat", "slab": {"atoms": 30, "thickness_A": 11.3, "surface_cell": {"a": 4.36, "b": 15.25, "gamma": 90.0}}}, "values": {"surface_energy_J_per_m2": 1.32, "work_function_eV": 3.68, "tensile_surface_stress_averaged_over_directions_N_per_m": 1.0, "outer_atoms_move_out_from_slab_middle_A": {"As": -0.14}}, "ground_state": {"method": "r²SCAN+rVV10", "program": "dft", "energy_above_hull_meV_per_atom": 10, "magnetic_order": "none"}, "run_times": {"this_property": ["The learned potential PET-OMat, first guess at the structure, which DFT may not use (10 atoms): 7 s on 4 vCPUs (AMD EPYC).", "The learned potential PET-OMat, screening and relaxations of candidate slabs, 4 runs (at most 112 atoms): from 34 s (1 face) to 4.2 min (14 faces) on 16 vCPUs (AMD EPYC), summing to 8.0 min.", "r²SCAN+rVV10 relaxation in a fixed cell (40 atoms, 27 k-points, cell with vacuum, 7 steps): 7 s on one H100 GPU.", "r²SCAN+rVV10 relaxation in a fixed cell, 2 runs (cell with vacuum, 5 steps): 43 s (20 atoms, 45 k-points) and 53 s (30 atoms, 27 k-points) on 16 vCPUs (Intel Xeon).", "r²SCAN+rVV10 single point (40 atoms, 52 k-points, cell with vacuum): 5 s on one H100 GPU.", "r²SCAN+rVV10 single point (10 atoms, 1,040 k-points): 6.4 min on 4 vCPUs (Intel Xeon Platinum 8124M).", "r²SCAN+rVV10 single point, 4 runs: from 45 s (10 atoms, 936 k-points) to 1.8 min (20 atoms, 520 k-points) on 16 vCPUs (Intel Xeon), summing to 4.9 min.", "Together these used 4.3 vCPU-hours and 12 s of an H100.", "These runs were for 3 cuts of its faces together."]}}